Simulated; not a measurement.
{"step": "Si–H → bare Si + H in a nearby bond, in a cell of charge +1", "site": "a dangling bond on Si, backed by two Si and one O", "place": "0.6 Å into the Si from interface 2, the lower (001) face of Si under HfSiO₄", "stack": "HfSiO₄ on Si(001)", "series": ["H that leaves one passivated site, to end in a nearby bond (at H120, a dangling bond on Si, backed by two Si and one O) in a stack of HfSiO₄ on Si(001), by the charge", "the step X–H → bare X + H in a nearby bond, in a cell of charge +1 (X is the site's own atom), at the dangling bonds in a stack of HfSiO₄ on Si(001)"], "model": "The clean cell has 234 atoms and is 10.9 × 10.9 Å in the plane. It repeats 17 Å of Si and 16 Å of amorphous HfSiO₄, with no vacuum. The cell is a periodic stack of 17 Å of Si(001), at its own r²SCAN lattice in the plane, and 16 Å of amorphous HfSiO₄, of about 5.5 g/cm³. The channel's two faces have 24 Si–O and 4 Si–H bonds, and 2 Si–Si between their own atoms. The film has just enough oxygen to close every shell. The learned potentials NEP89 and PET-MAD melted the film and cooled it over about 160 ps, with restraints that kept the faces' chosen bonds, the layers and a small dipole, and kept it from crystallising. It was chosen from several such quenches for a clean gap and a weak field in the channel, in r²SCAN. r²SCAN made and undid 24 defects in it, to let it settle, and relaxed its atoms and its period. A real interface has many local structures, and this is only one model.", "method": "Plane-wave PAW DFT in our DFT code, with waves that fade out about a cutoff of 510 eV and end at 561, the one k-point (¼, ¼, ¼) and 0.01 eV of Gaussian smearing. A model of springs sketched routes for this step, with its possible partners and the sides from which they meet. A learned potential followed those, and proposed 4 routes. The meta-GGA r²SCAN took a single point at each one's top, and relaxed the ends of each, with all atoms free in a fixed lattice. It ran a climbing-image nudged elastic band of five inner images on 2 of them, and the one with about the lowest top is given, with a preference for the named bonds and for low ends. The screened hybrid HSE06 then relaxed that route's ends and band again. The values in the double range-separated hybrid HISS are single points on HSE06's structures. A charge's periodic images are removed by this study's own solution of Komsa and Pasquarello's model for layered dielectrics. A band edge is the bulk's in the same functional, lined up by the potential in its layer. Every functional's start, top and end were solved with a search for lower electronic states. This is one step at one site of one model, and another mechanism can be lower. The energies have no vibrations, tunnelling or temperature.", "known_errors": "Against 10 measured activation energies of H₂'s reaction with dangling bonds and of the H's loss, with zero-point terms, HSE06 was 0.35 eV off on average (16% of their size). That missed our marks, but beat predicting no change between like cases. The others' mean misses were: HISS 0.36 eV (17%), r²SCAN 0.39 eV (18%). At the Si and Ge of a channel, its barriers counted from H₂ in the gas were on average 0.33 eV too low (21%), and its energies to free an H atom 0.48 eV too high (18%). Some of the measured barriers count from H₂ dissolved in the oxide, which could move that first error by 0.1 eV (6%) either way. Those are all in Si, SiGe, SiC or SiO₂, and no other material's, passivant's or step's energy was checked. In 162 cases drawn at random, a wider search from another seed found a top over 0.1 eV lower in r²SCAN for 11, by up to 1.05 eV (65% of its barrier). In 124 cases, VASP's r²SCAN barrier on the same structures differed by 0.01 eV on average (0.9%).", "notes": ["In r²SCAN another route's end, with the products placed otherwise, lies 0.18 eV under this one's, so the barrier from there is that much higher.", "In HSE06, HISS and r²SCAN the start has a hole in the stack's own bands, or on atoms further from the site. Its energy then may depend on this thin cell, so no barrier or reaction energy uses it."], "conventions": "The reaction energy is the end's less the start's. Each is this route's own local minimum, with the reactants or the products side by side, and their lowest form can lie well under it. Atoms keep their numbers in the clean stack, but for added ones and the site's own H, which follow those, and z runs across the layers. Each near atom is given in one periodic image, so a bond may cross the cell's edge. An IAO charge is an atom's charge in our DFT code's intrinsic atomic orbitals. This thin cell's gap is wider than the bulk's, so it can hold a carrier on atoms that it would leave in a thick layer.", "bonds_in_HSE06": {"broken": ["Si1–Si9", "Si2–H235", "Hf145–O210"], "formed": ["Si1–H235", "Si9–H235"]}, "reverse_barrier_eV": {"HSE06": 0.47, "HISS": 0.59, "r²SCAN": 0.45}, "eV over the neutral passivated site alone and a hole at the valence edge of Si": {"top": {"HSE06": 2.28, "HISS": 2.3, "r²SCAN": 2.39}, "end": {"HSE06": 1.81, "HISS": 1.71, "r²SCAN": 1.95}}, "paths": {"HSE06": {"distance_along_it_angstrom": [0.0, 0.74, 1.67, 2.28, 3.05, 3.92, 4.7], "uncorrected_energy_eV": [0.0, 0.2, 1.33, 1.58, 1.93, 1.54, 1.45], "lengths_angstrom": {"Si1–Si9": [2.34, 2.34, 2.36, 2.35, 2.53, 3.01, 3.08], "Si1–H235": [4.09, 3.64, 2.93, 2.68, 2.02, 1.64, 1.62], "Si2–H235": [1.48, 1.47, 1.51, 1.61, 2.0, 2.73, 3.18], "Si9–H235": [3.17, 2.88, 2.05, 1.65, 1.54, 1.55, 1.56], "Hf145–O210": [2.68, 2.87, 3.02, 3.05, 3.04, 3.07, 3.06]}}, "r²SCAN": {"distance_along_it_angstrom": [0.0, 0.71, 1.65, 2.22, 2.97, 3.86, 4.65], "uncorrected_energy_eV": [0.0, 0.18, 1.44, 1.71, 2.02, 1.67, 1.57], "lengths_angstrom": {"Si1–Si9": [2.34, 2.34, 2.37, 2.36, 2.54, 3.03, 3.09], "Si1–H235": [4.1, 3.65, 2.92, 2.67, 2.01, 1.64, 1.61], "Si2–H235": [1.48, 1.47, 1.5, 1.6, 2.03, 2.76, 3.2], "Si9–H235": [3.17, 2.9, 2.05, 1.67, 1.54, 1.55, 1.57], "Hf145–O210": [2.68, 2.86, 3.01, 3.05, 3.05, 3.07, 3.06]}}}, "hydrogen's_vibrations_in_r²SCAN": {"moving_atoms_with_all_others_held": ["H235"], "harmonic_modes_per_cm": {"start": [645, 729, 2238], "top": ["414i", 678, 1902], "end": [562, 758, 2083]}, "zero_point_energy_to_add_eV": {"barrier": {"H": -0.064, "D": -0.045}, "reverse_barrier": {"H": -0.051, "D": -0.036}, "reaction_energy": {"H": -0.013, "D": -0.009}}}, "rates": {"about": "Estimates as (kT/h) exp(−barrier/kT), with any zero-point term above, and with no entropy or tunnelling. They are for atoms that already lie as at that end, so the supply of a reactant isn't in them. A barrier under 0.15 eV has none, nor has a path with no top between its ends, or an end that is held or that lies over a dip. The isotope ratio is from the harmonic partition functions of the modes above. An error of 0.1 eV is a factor of 18 at 125 °C, and of 6 at 400 °C.", "reverse at 125 °C": {"log10_per_second": {"HSE06": 7.6, "HISS": 6.1, "r²SCAN": 7.9}, "spread_in_decades": 1.8, "rate_over_that_with_D_for_every_moving_H": 1.7}, "reverse at 400 °C": {"log10_per_second": {"HSE06": 10.0, "HISS": 9.1, "r²SCAN": 10.2}, "spread_in_decades": 1.1, "rate_over_that_with_D_for_every_moving_H": 1.5}}, "electrons_in_HSE06": {"gap of Si, eV": 1.13, "start": {"iao_charges": {"H235": -0.11, "Si2": 0.68, "Si1": 1.09, "Si9": -0.17}, "hirshfeld_spins": {"Si89": 0.03, "Si99": 0.03, "Si73": 0.02, "Si81": 0.02}}, "top": {"iao_charges": {"H235": 0.03, "Si2": 0.57, "Si1": 1.15, "Si9": -0.03}, "hirshfeld_spins": {"Si2": 0.54, "Si10": 0.09}, "localised orbitals over the valence edge of Si": [{"eV": -0.69, "spin": "up", "filling": 1.0, "largest_shares": {"Si2": 0.25, "Si10": 0.07, "Si9": 0.04, "Si20": 0.04}}, {"eV": 0.98, "spin": "down", "filling": 0.0, "largest_shares": {"Si2": 0.33, "Si9": 0.08, "Si10": 0.07}}]}, "end": {"iao_charges": {"H235": -0.17, "Si2": 0.54, "Si1": 1.3, "Si9": 0.14}, "hirshfeld_spins": {"Si2": 0.54, "Si9": 0.09}, "localised orbitals over the valence edge of Si": [{"eV": -0.68, "spin": "up", "filling": 1.0, "largest_shares": {"Si2": 0.15, "Si9": 0.04, "Si10": 0.04, "Si20": 0.03}}, {"eV": 0.88, "spin": "down", "filling": 0.0, "largest_shares": {"Si2": 0.33, "Si9": 0.11, "Si10": 0.06}}]}}, "ends_in_HSE06": {"start": [{"atom": "H235", "bonds_angstrom": {"Si2": 1.475}}, {"atom": "Si2", "bonds_angstrom": {"H235": 1.475, "O117": 1.647, "Si9": 2.318, "Si10": 2.32}, "bond_angles_degrees": [106.4, 107.2, 108.0, 108.3, 111.2, 115.5]}, {"atom": "Si1", "bonds_angstrom": {"O119": 1.604, "O118": 1.636, "Si9": 2.337, "Si16": 2.353}, "bond_angles_degrees": [105.9, 106.0, 107.5, 110.1, 111.3, 115.9]}, {"atom": "Si9", "bonds_angstrom": {"Si2": 2.318, "Si17": 2.328, "Si18": 2.331, "Si1": 2.337}, "bond_angles_degrees": [101.4, 102.4, 109.0, 110.0, 115.3, 117.7]}], "end": [{"atom": "H235", "bonds_angstrom": {"Si9": 1.561, "Si1": 1.619}, "bond_angles_degrees": [151.7]}, {"atom": "Si2", "bonds_angstrom": {"O117": 1.641, "Si9": 2.304, "Si10": 2.323}, "bond_angles_degrees": [106.2, 106.2, 108.2]}, {"atom": "Si1", "bonds_angstrom": {"O119": 1.57, "O118": 1.596, "H235": 1.619, "Si16": 2.303}, "bond_angles_degrees": [95.0, 95.9, 107.2, 109.6, 117.9, 125.1]}, {"atom": "Si9", "bonds_angstrom": {"H235": 1.561, "Si2": 2.304, "Si18": 2.315, "Si17": 2.328}, "bond_angles_degrees": [94.7, 102.5, 107.2, 109.4, 117.0, 123.4]}]}, "near_atoms_in_HSE06_angstrom": {"start": {"H235": [1.94, 0.79, -0.99], "Si9": [0.01, 0.02, 1.4], "Si2": [1.24, 1.49, 0.1], "Si1": [-1.57, -1.05, 0.05], "O119": [-0.77, -1.55, -1.25], "O117": [0.16, 2.54, -0.56], "O118": [-2.67, 0.04, -0.49], "O210": [1.83, -0.77, -2.71], "Si18": [1.44, -1.4, 2.58], "Si17": [-1.34, 1.46, 2.64], "Hf230": [0.45, -2.23, -2.58], "Si3": [-0.78, 3.84, -0.19], "Si6": [-3.81, 1.11, -0.02], "Si16": [-2.74, -2.71, 1.24], "Si10": [2.81, 2.76, 1.25], "Si228": [2.56, 0.26, -3.74], "O148": [2.67, 1.87, -3.43], "Si30": [-2.7, 0.04, 3.94], "Si27": [0.05, -2.75, 3.91], "Si26": [2.78, -0.01, 3.92], "Si25": [0.05, 2.71, 4.03], "O123": [4.11, -2.06, -1.74], "Si22": [-4.07, -1.36, 2.63], "Si20": [1.47, 4.04, 2.73], "Si8": [-4.49, -3.62, -0.02], "Hf145": [3.6, -2.54, -3.65], "H126": [-4.06, -4.03, -1.38]}, "top, those over 0.1 Å from the start": {"H235": [0.0, 0.0, 0.0], "Si9": [0.01, 0.01, 1.54], "Si1": [-1.67, -1.14, 0.03], "O119": [-0.86, -1.66, -1.23], "O117": [0.14, 2.51, -0.46], "O210": [1.69, -0.58, -2.5], "Si228": [2.48, 0.29, -3.61]}, "end, those over 0.1 Å from the start": {"H235": [-0.67, -0.9, 0.83], "Si9": [0.21, 0.15, 1.57], "Si1": [-1.9, -1.3, -0.15], "O119": [-0.99, -1.67, -1.37], "O210": [1.68, -0.56, -2.49], "Si18": [1.51, -1.43, 2.66], "Si16": [-2.86, -2.82, 1.29], "Si228": [2.48, 0.3, -3.61], "Si8": [-4.57, -3.68, -0.03]}}, "other_routes_in_r²SCAN": ["Its top lies 0.07 eV over the given one's."], "run_times": ["r²SCAN relaxation in our DFT code (234 atoms): 97 s on 16 vCPUs (AMD EPYC).", "r²SCAN single point with a search for lower states in our DFT code, 4 runs (234 atoms): 191 to 428 s each on 16 vCPUs (AMD EPYC).", "sketches of the reaction's routes from a model of springs: 3 s on 2 vCPUs (Intel Xeon).", "searches for saddles and their ends with a learned potential, and not DFT (234 atoms): 45 s on one shared H100.", "r²SCAN single point in our DFT code, 4 runs (234 atoms): 134 to 221 s each on 16 vCPUs (AMD EPYC 9755, Intel Xeon 6975P-C).", "r²SCAN relaxation of a reaction's end in our DFT code, 8 runs (234 atoms): 184 to 350 s each on 16 vCPUs (AMD EPYC, Intel Xeon).", "r²SCAN elastic band in our DFT code, 2 runs (234 atoms): 1,662 to 2,383 s each on 32 vCPUs (Intel Xeon).", "HSE06 relaxation in our DFT code (234 atoms): 419 s on 16 vCPUs (AMD EPYC).", "HSE06 single point with a search for lower states in our DFT code (234 atoms): 46 s on one H200.", "HSE06 relaxation of a reaction's end in our DFT code, 2 runs (234 atoms): 1,273 to 1,729 s each on 16 vCPUs (AMD EPYC 9755, Intel Xeon).", "HSE06 elastic band in our DFT code (234 atoms): 248 s on one H100.", "HSE06 single point with a search for lower states in our DFT code, 3 runs (234 atoms): 44 to 57 s each on one H100.", "HISS single point with a search for lower states in our DFT code, 4 runs (234 atoms): 57 to 94 s each on one H100.", "r²SCAN displacements of hydrogen in our DFT code, 3 runs (234 atoms): 368 to 463 s each on 16 vCPUs (AMD EPYC)."]}